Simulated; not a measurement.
{"formula": "Cu2CoGaO4", "space_group": "P-3m1", "property": "orbital make-up of the electronic states", "method": {"name": "r²SCAN+U (U = 2.3 eV on Co), with Löwdin's projections of the states", "program": "our DFT code", "known_error": "In our tests on eleven compounds of Cr to Ni, VASP's U, which acts on other orbitals than our DFT code's, gave the d states 1 to 9 points more of the valence edge, in one made the lowest empty state another band's, and moved the d states' centre up by up to 0.4 eV and the anion's p down by up to 0.6 in the five where those were compared, while another choice of orbitals often changes a share by 10 to 60% of itself."}, "notes": ["Our DFT code projects the states on free atoms' orbitals, made orthogonal by Löwdin's method, and our own script averages over energy, so counts and shares are approximate.", "A shell's centre is the mean energy of the middle 80% of its filled states, over all its element's atoms, and its marks are the means around their 10% and 90% points. Its count includes its share of the bonds, so a formally empty shell has one too.", "What a shell has below the lowest energy that is counted, as in the 2s bands of N, O and F, is left out, so its count can be short.", "Energies are from the valence-band top, and states are counted down to −12 eV, or −17 for Ga 4s. A shell may have gaps between its marks, so its centre is a mean and needn't be a level. Weight in a distant band can pull a mark far out, and the centre too.", "The U lowers the filled states of the shell that it acts on and raises the empty ones, so these figures depend on its size.", "The shares of the highest filled and the lowest empty state are means over any states that are degenerate with them. Those within 0.3 eV can differ, since a flatter band nearby can outweigh that state.", "The rest of the states lies in shells that aren't named, such as most elements' outer s, or in no orbital, as between the atoms. Most metals' empty p shells aren't projected on, so their neighbours' counts and shares take in part of that weight.", "The remaining notes are on the crystal's structure and ground state.", "r²SCAN binds monovalent Cu in oxides too weakly against divalent Cu and the metal, by about 0.1 eV for each Cu atom in our test against measurement. So it makes Cu₂O unstable against CuO and Cu, though the real one is stable.", "r²SCAN+U puts Cu's and Ag's filled d levels too high, so such a compound's gap is typically 0.8 to 1.5 eV too narrow, and can close."], "values": {"filled_shells": {"Cu 3d": {"electrons_per_atom": 9.6, "centre_eV": -1.69, "lower_mark_eV": -3.6, "upper_mark_eV": -0.7}, "Co 3d": {"electrons_per_atom": 7.2, "centre_eV": -2.96, "lower_mark_eV": -6.2, "upper_mark_eV": -1.6}, "Ga 4s": {"electrons_per_atom": 0.5, "centre_eV": -7.69, "lower_mark_eV": -8.3, "upper_mark_eV": -4.2}, "Ga 4p": {"electrons_per_atom": 0.7, "centre_eV": -5.7, "lower_mark_eV": -7.4, "upper_mark_eV": -3.0}, "O 2p": {"electrons_per_atom": 5.0, "centre_eV": -4.91, "lower_mark_eV": -7.5, "upper_mark_eV": -2.1}}, "shares_within_0.3_eV_of_the_valence_band_top_percent": {"Cu 3d": 71, "O 2p": 14, "Co 3d": 4, "the rest": 11}, "shares_within_0.3_eV_of_the_conduction_band_bottom_percent": {"Co 3d": 64, "O 2p": 14, "Cu 3d": 5, "the rest": 17}, "shares_of_the_highest_filled_state_percent": {"Cu 3d": 74, "O 2p": 16, "the rest": 10}, "shares_of_the_lowest_empty_state_percent": {"Co 3d": 64, "O 2p": 9, "Cu 3d": 7, "Ga 4p": 1, "the rest": 20}}, "structure": {"cell": {"a": 2.904, "c": 11.331}, "sites": [["Cu", "2d", "1/3", "2/3", 0.2452], ["Co", "1a", 0, 0, 0], ["Ga", "1b", 0, 0, 0.5], ["O", "2d", "1/3", "2/3", 0.0841], ["O", "2d", "1/3", "2/3", 0.4091]], "relaxed_in": "r²SCAN+U (U = 2.3 eV on Co)", "starting_structure": "a calculated one from the Open Quantum Materials Database"}, "ground_state": {"method": "r²SCAN+U", "program": "our DFT code", "energy_above_hull_meV_per_atom": 21, "magnetic_order": "none"}, "run_times": {"this_property": ["Our DFT code, r²SCAN+U single point with density of states (8 atoms, 300 k-points, 2,420-point k-mesh for the density of states): 13 s on 16 vCPUs (Intel Xeon)."]}}